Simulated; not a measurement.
{"formula": "Tl2Se3O7", "space_group": "P-1", "property": "relaxed structure and formation energy", "method": {"name": "r²SCAN", "program": "our DFT code", "known_error": "On oxides and halides in our tests, it missed measured formation enthalpies by 0.07 eV per atom and volumes by 1% on average. Its competing phases and elements may have used any of our builds. Put on one zero, their energies agreed within 0.13 meV per atom in nine of ten, but about one magnetic run in fifty ended in another state."}, "notes": ["The values with spin–orbit coupling rest on a further run, with no atom moved. All the others leave it out. In our tests on six compounds, our DFT code and VASP differed by 0.01 eV per atom on average in the coupling's effect on the formation energy.", "The hull is built from a list of measured and predicted phases of these elements, in the same method. Most of those were relaxed by a learned potential and then loosely by DFT, which in a few left the potential's cell as it was.", "Without spin–orbit coupling, which lowers free atoms of Tl, Pb, Bi and Po, the cohesive energy is too high.", "A label such as Tl1 counts that element's sites, in the structure's order.", "The formation energy is relative to hcp Tl, trigonal Se and O₂ molecules.", "The gap in r²SCAN is typically 20 to 30% too narrow, by our tests."], "caution": "Some of these results are doubtful; see the notes after them.", "values": {"formation_energy_eV_per_atom": -0.835, "energy_above_hull_meV_per_atom": 0, "cohesive_energy_eV_per_atom": 3.47, "band_gap_eV": 3.71, "gap_is_direct": true, "least_direct_gap_eV": 3.71, "density_g_per_cm3": 5.56, "volume_Å3_per_atom": 18.87, "magnetic_order": "none", "formation_energy_with_spin_orbit_eV_per_atom": -0.804, "band_gap_with_spin_orbit_eV": 3.62, "least_direct_gap_with_spin_orbit_eV": 3.62, "dimensions_of_bonding": 3, "is_polar": false, "nearest_neighbours_Å": {"Se–O": 1.64, "Tl–O": 2.56}, "neighbours": {"Tl1": "4 O at 2.56 to 2.97 Å [TlO₄, all to one side, with angles of 66 to 140°; 2 more O at 3.25 to 3.27 Å]", "Tl2": "6 O at 2.74 to 2.95 Å [1 more O at 3.53 Å]", "Se1 and Se3": "3 O (2 at 1.65 to 1.66 and 1 at 1.90 to 1.91 Å, the nearest two 103 to 105° apart)", "Se2": "3 O (1 at 1.64, 1 at 1.78 and 1 at 1.79 Å) [SeO₃ trigonal pyramid]", "O1 and O5": "2 Se at 1.78 to 1.91 Å (121 to 123° apart)", "O2": "1 Se at 1.66 Å and 2 Tl at 2.56 and 2.88 Å", "O3 and O4": "1 Se at 1.65 to 1.66 Å and 2 Tl at 2.60 to 2.95 Å", "O6": "1 Se at 1.66 Å and 1 Tl at 2.93 Å (Se–O–Tl 152°)", "O7": "1 Se at 1.64 Å and 3 Tl (1 at 2.74, 1 at 2.80 and 1 at 2.97 Å)"}, "lowest_mixture_of_other_formulas": [{"formula": "Tl2Se2O5", "space_group": "P1", "share_of_atoms": 0.75, "formation_energy_eV_per_atom": -0.866, "structure_is_by_analogy": true}, {"formula": "SeO2", "space_group": "P4_2/mbc", "share_of_atoms": 0.25, "formation_energy_eV_per_atom": -0.705, "structure_is_from": "the Materials Project"}], "energy_above_that_mixture_meV_per_atom": -10}, "structure": {"cell": {"a": 6.816, "b": 7.601, "c": 11.074, "alpha": 65.11, "beta": 65.57, "gamma": 65.36}, "sites": [["Tl", "2i", 0.0643, 0.388, 0.3274], ["Tl", "2i", 0.3415, 0.3669, 0.928], ["Se", "2i", 0.1392, 0.891, 0.2539], ["Se", "2i", 0.3337, 0.9404, 0.8197], ["Se", "2i", 0.474, 0.2683, 0.5273], ["O", "2i", 0.1064, 0.8968, 0.8073], ["O", "2i", 0.1763, 0.7165, 0.1867], ["O", "2i", 0.2084, 0.3504, 0.5238], ["O", "2i", 0.3325, 1.0048, 0.1407], ["O", "2i", 0.4891, -0.004, 0.6397], ["O", "2i", 0.4672, 0.3589, 0.6425], ["O", "2i", 0.5221, 0.2985, 0.1293]], "relaxed_in": "r²SCAN", "before_relaxation": {"source": "a guess, made by putting other elements into another crystal's structure, and relaxing or resizing it with learned potentials", "space_group": "P-1", "cell": {"a": 6.924, "b": 7.478, "c": 10.354, "alpha": 73.13, "beta": 71.18, "gamma": 66.84}, "sites": [["Tl", "2i", 0.0454, 0.3464, 0.3387], ["Tl", "2i", 0.3257, 0.4318, 0.9219], ["Se", "2i", 0.1219, 0.8409, 0.2346], ["Se", "2i", 0.3584, 0.9737, 0.8295], ["Se", "2i", 0.4625, 0.2711, 0.5319], ["O", "2i", 0.1162, 0.9442, 0.8308], ["O", "2i", 0.1241, 0.6548, 0.1764], ["O", "2i", 0.2049, 0.3624, 0.5214], ["O", "2i", 0.3099, 0.9258, 0.1191], ["O", "2i", 0.4651, 0.0211, 0.644], ["O", "2i", 0.4684, 0.3857, 0.6456], ["O", "2i", 0.4938, 0.2624, 0.1451]]}}, "notes_on_the_results": {"notes": ["DFT reaches this structure both by itself and after a learned potential has taken the relaxation's first steps. No distortion of lower symmetry was looked for, except any that an order of spins or orbitals brings, so the crystal may be unstable against one.", "The crystal's relaxation moved far from the starting structure.", "Through its 4 O, Tl1 shares edges with 2 Tl, and corners with 1 Tl (Tl–O–Tl 91°) and 4 Se. Through its 6 O, Tl2 shares edges with 3 Tl and 1 Se, and corners with 1 Tl (Tl–O–Tl 91°) and 4 Se. Through its 3 O, Se1 shares an edge with 1 Tl, and corners with 2 Tl and 1 Se (Se–O–Se 123°). Through its 3 O, Se2 shares corners with 3 Tl and 2 Se (Se–O–Se 121 to 123°). Through its 3 O, Se3 shares corners with 3 Tl and 1 Se (Se–O–Se 121°).", "No moments survive from a start with parallel spins.", "The band gap is direct, at the zone-boundary point k = (0.5, 0, 0). Here k is in the reciprocal axes of the conventional cell."]}, "run_times": {"relaxation_and_ground_state": ["The learned potential PET-MAD, first guess at the structure, which DFT may not use (24 atoms): 25 s on 4 vCPUs (Intel Xeon).", "Our DFT code, r²SCAN single point, 2 runs (24 atoms, 24 k-points, spin-polarised): 8 to 11 s each on 16 vCPUs (Intel Xeon).", "Our DFT code, r²SCAN single point (24 atoms, 18 k-points): 10 s on 4 vCPUs (Intel Xeon).", "Our DFT code, r²SCAN relaxation, 4 runs (24 atoms): from 12 s (18 k-points, 2 steps) to 34 s (24 k-points, 12 steps) on 16 vCPUs (Intel Xeon), summing to 96 s.", "Our DFT code, r²SCAN single point with band energies, 2 runs (24 atoms, 24 k-points): 9 s (bands at 15 k-points) and 23 s (bands at 105 k-points) on 16 vCPUs (Intel Xeon).", "Our DFT code, r²SCAN+SOC single point with band energies (24 atoms, 18 k-points, bands at 11 k-points): 17 s on 16 vCPUs (Intel Xeon).", "Together these used 46 vCPU-minutes."]}}